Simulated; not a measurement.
{"material": "amorphous SiO₂/largely crystalline HfO₂ with an oxide layer of 75% Sn and 25% Ti", "family": "dipole layers between amorphous silica and largely crystalline hafnia", "design": {"dopant": "Ti", "codopant": "Sn", "share": 75}, "added_cations_1e14_per_cm2": {"Sn": 5.44, "Ti": 1.81}, "method": "Learned potentials made this structure. NEP89 quenched the two films, and PET-MAD relaxed them, and then, with every mass set to 25 u, melted the middle of the stack at 5000 K, held it at 3200 K for 4.5 ps, cooled it to 1400 K in 9 ps and then to 100 K, and relaxed it. r²SCAN at 500 eV (PAW, Γ point, dipole correction) then relaxed it for up to 12 steps, towards 0.12 eV/Å. Atoms tagged 0 stayed where the potentials put them, and those tagged 2 moved as one body. The undoped stacks' and crystalline oxides' values were calculated beforehand in the DFT code, with the same PAW files. A threshold shift is the vacuum step of a blank, which is the same stack with a layer of HfO₂, less this stack's.", "check_against_measurements": "This method missed its check: for six elements, differences between mean shifts were 0.32 V off, where 0.25 was allowed and predicting no change gives 0.44. That supports a large change's direction, and not its size. The other quantities are unchecked. No measured shift was compared for Sn. Measured with Ti alone, in other stacks: about +0.25 V for 1 nm of its oxide (Maeng et al., Applied Physics Letters 96, 082905, 2010).", "limits": "There is no silicon channel, gate metal or fixed charge, and the layer was put at the interface by hand. The potentials have no explicit long-range electrostatics. PET-MAD's energies favour large dipoles more than r²SCAN's do, so it probably exaggerates differences between layers. The slab's free faces can set its gap. The melt's height is fixed by an assumed volume for each oxide, which the added thickness mostly repeats.", "note": "This is one small glass. Its step scatters from glass to glass by 0.6 to 1.2 V, depending on the layer, so only the mean of many is a prediction. A state's shares are as the DFT code divides it among the atoms, and another division would give other shares.", "zero_of_the_shifts": "The blank only adds HfO₂ to HfO₂, which should shift nothing, yet its vacuum step lies 0.26 ± 0.05 V from that of the stack with no layer, for an unknown cause. So the zero of these shifts is unsure by about that much, and those from the blank were mostly more negative than the measured ones. This layer's mean shift is negative from the blank and positive from the stack with no layer, so the calculation doesn't show which way it moves a threshold.", "threshold_shift_of_all_cells_V": {"mean": -0.177, "standard_error": 0.064, "cells": 120, "mean_from_the_stack_with_no_layer": 0.059}, "r2SCAN": {"vacuum_step_hafnia_less_silica_eV": -1.335, "slab_gap_eV": 2.909, "highest_filled_state_shares": {"O": 0.94, "Si": 0.0, "Hf": 0.06, "Sn": 0.0, "Ti": 0.0}, "lowest_empty_state_shares": {"O": 0.44, "Si": 0.01, "Hf": 0.04, "Sn": 0.24, "Ti": 0.27}, "threshold_shift_V": 0.384, "largest_force_left_eV_per_angstrom": 0.06, "dopants": {"Sn": {"effective_coordination_number": 4.68, "oxygen_bond_angstrom": 2.006, "share_of_its_oxygens_on_Si": 0.28, "share_of_its_oxygens_on_Hf": 0.6}, "Ti": {"effective_coordination_number": 4.3, "oxygen_bond_angstrom": 1.878, "share_of_its_oxygens_on_Si": 0.2, "share_of_its_oxygens_on_Hf": 0.5}}, "Si_O_Si_bridges": 44, "oxygens_on_one_Si": 8, "O_O_bonds": 0}, "structure_from_the_learned_potentials": {"cell_angstrom": [10.5, 10.5, 29.0], "elements": "O O O O Si O O Si O O O Si O O Si O O Si O O O O O O O O O O Si O Si O Si O O Si O Si O O O O Si O Si O O Si O O Si Si Si O O Si O O O O O Si Si O Si Si O Si Si Si O O O O O O O O O O Hf Hf Hf Hf Hf O Hf O O Hf Hf O O O O O O O O Hf O O O Hf Hf O Hf O O Hf Hf O Hf O O Hf O O O O O O Hf O O Hf Hf Hf O O Hf Hf Hf O Hf O O O O O O O O O O O Sn O Sn O O O O Sn Sn O Sn O O Sn O Ti O O O O O Ti", "tags": "010000101011000010001100101101100111011101101010101010001111111000110110212121212221211122121222221122121221111222212111122112112111222211111221111111111111111111111111", "positions_angstrom": [[1.927, 1.31, 7.611], [8.551, 9.447, 9.802], [3.949, 4.829, 5.84], [0.362, 1.265, 5.49], [1.901, 1.433, 5.978], [4.692, 8.739, 5.356], [6.115, 6.826, 11.882], [2.369, 4.428, 5.97], [3.968, 3.751, 13.118], [0.579, 6.617, 7.414], [0.238, 6.747, 12.43], [4.7, 6.992, 12.617], [9.398, 4.539, 7.191], [5.057, 4.369, 8.04], [8.849, 8.543, 6.035], [2.846, 0.21, 5.464], [10.256, 9.234, 11.825], [0.757, 1.27, 8.727], [10.086, 7.746, 5.314], [2.122, 8.178, 5.835], [8.945, 0.972, 11.223], [8.421, 5.768, 12.01], [7.41, 8.107, 5.402], [7.438, 3.297, 8.416], [5.166, 2.484, 9.915], [5.612, 6.641, 6.649], [4.431, 8.326, 9.8], [2.052, 8.311, 11.028], [5.364, 5.053, 6.61], [9.967, 3.322, 11.6], [2.831, 4.82, 12.621], [6.166, 9.104, 7.474], [8.04, 3.655, 6.939], [1.906, 4.181, 11.467], [0.141, 4.923, 9.535], [8.848, 7.97, 9.21], [9.86, 1.13, 7.923], [9.722, 10.188, 10.633], [5.837, 0.949, 11.923], [1.024, 2.534, 9.653], [2.357, 2.89, 5.416], [7.84, 5.884, 18.028], [7.198, 6.036, 10.989], [6.804, 4.389, 6.128], [0.639, 3.776, 10.58], [1.598, 4.3, 7.425], [3.617, 0.134, 10.873], [5.981, 8.136, 6.166], [9.854, 4.652, 13.99], [1.528, 5.65, 5.215], [5.04, 0.954, 10.517], [9.491, 1.085, 6.336], [6.027, 3.684, 9.198], [8.904, 10.156, 5.884], [3.611, 9.394, 7.662], [0.962, 7.053, 5.896], [2.039, 5.336, 13.935], [10.279, 7.54, 9.882], [7.712, 6.912, 9.699], [0.567, 0.035, 9.768], [6.484, 4.71, 10.379], [9.523, 1.98, 12.372], [3.523, 8.989, 11.024], [8.875, 8.168, 7.61], [4.966, 9.235, 8.553], [0.256, 5.11, 7.929], [4.24, 8.542, 12.434], [9.441, 6.09, 13.237], [3.306, 9.262, 6.062], [0.509, 7.893, 11.309], [5.573, 0.068, 9.281], [8.444, 2.309, 6.116], [2.61, 6.88, 23.723], [2.714, 0.451, 20.141], [2.606, 1.631, 23.726], [7.882, 9.246, 13.477], [6.108, 9.32, 23.782], [9.938, 2.811, 19.233], [4.355, 1.67, 21.772], [6.04, 8.369, 19.578], [9.609, 5.509, 22.252], [4.359, 2.924, 23.356], [0.86, 8.172, 23.353], [9.389, 4.562, 18.471], [7.857, 8.173, 23.353], [4.555, 0.976, 17.622], [0.804, 7.034, 19.553], [9.58, 0.45, 20.086], [7.858, 1.673, 21.771], [0.859, 2.922, 23.354], [1.041, 1.615, 19.636], [2.609, 9.321, 23.785], [9.566, 5.777, 20.095], [0.86, 4.394, 21.965], [0.854, 1.672, 21.77], [2.609, 4.072, 23.783], [9.607, 6.877, 23.724], [7.856, 6.922, 21.769], [2.648, 5.89, 20.136], [3.065, 2.049, 16.303], [6.107, 6.879, 23.723], [9.609, 4.068, 23.777], [9.71, 9.768, 15.959], [2.611, 0.259, 22.257], [9.495, 9.647, 18.248], [6.108, 1.63, 23.726], [6.108, 5.509, 22.252], [2.177, 2.331, 18.029], [0.88, 5.325, 18.389], [7.729, 7.309, 19.503], [4.202, 1.72, 19.645], [7.858, 9.646, 21.966], [6.108, 0.259, 22.256], [9.609, 9.317, 23.777], [6.109, 4.071, 23.78], [7.974, 1.75, 19.693], [4.356, 6.92, 21.766], [4.892, 2.412, 15.437], [8.118, 8.396, 17.584], [2.558, 3.112, 20.187], [6.768, 0.171, 15.262], [4.358, 4.394, 21.966], [4.358, 8.171, 23.354], [7.865, 0.701, 17.972], [7.525, 3.588, 19.157], [7.859, 2.924, 23.354], [8.052, 8.568, 15.393], [6.122, 4.774, 18.151], [4.358, 9.644, 21.967], [2.099, 0.176, 15.898], [2.746, 4.425, 18.633], [4.388, 7.316, 19.727], [9.61, 0.259, 22.254], [0.862, 9.645, 21.967], [2.609, 5.508, 22.253], [7.858, 4.395, 21.964], [6.076, 1.023, 20.094], [1.454, 2.473, 15.098], [4.649, 3.472, 18.634], [9.526, 8.291, 19.801], [5.445, 5.183, 16.237], [9.609, 1.627, 23.726], [0.858, 6.92, 21.769], [3.367, 8.133, 16.353], [0.84, 0.11, 18.219], [9.257, 2.011, 15.625], [2.1, 9.201, 17.41], [3.583, 6.064, 11.901], [5.25, 4.225, 14.526], [6.171, 7.944, 15.91], [0.153, 1.167, 13.183], [9.814, 4.447, 16.457], [2.693, 4.238, 16.483], [0.239, 0.795, 15.132], [6.346, 1.396, 16.729], [7.145, 4.332, 14.167], [1.002, 4.423, 15.321], [2.65, 8.304, 19.196], [0.482, 8.077, 17.772], [7.095, 0.476, 13.291], [6.075, 5.802, 20.044], [8.466, 3.566, 15.206], [8.917, 7.028, 14.458], [8.191, 2.18, 13.305], [4.749, 6.425, 14.158], [4.364, 6.169, 18.076], [7.164, 3.265, 16.647], [4.741, 6.992, 16.064]]}, "structure_after_r2SCAN": {"cell_angstrom": [10.5, 10.5, 29.0], "elements": "O O O O Si O O Si O O O Si O O Si O O Si O O O O O O O O O O Si O Si O Si O O Si O Si O O O O Si O Si O O Si O O Si Si Si O O Si O O O O O Si Si O Si Si O Si Si Si O O O O O O O O O O Hf Hf Hf Hf Hf O Hf O O Hf Hf O O O O O O O O Hf O O O Hf Hf O Hf O O Hf Hf O Hf O O Hf O O O O O O Hf O O Hf Hf Hf O O Hf Hf Hf O Hf O O O O O O O O O O O Sn O Sn O O O O Sn Sn O Sn O O Sn O Ti O O O O O Ti", "tags": "010000101011000010001100101101100111011101101010101010001111111000110110212121212221211122121222221122121221111222212111122112112111222211111221111111111111111111111111", "positions_angstrom": [[1.927, 1.31, 7.611], [8.515, 9.497, 9.793], [3.949, 4.829, 5.84], [0.362, 1.265, 5.49], [1.901, 1.433, 5.978], [4.692, 8.739, 5.356], [6.153, 6.988, 11.738], [2.369, 4.428, 5.97], [4.06, 3.944, 13.043], [0.579, 6.617, 7.414], [0.279, 6.869, 12.374], [4.736, 7.141, 12.458], [9.398, 4.539, 7.191], [5.057, 4.369, 8.04], [8.849, 8.543, 6.035], [2.846, 0.21, 5.464], [10.218, 9.324, 11.816], [0.757, 1.27, 8.727], [10.086, 7.746, 5.314], [2.122, 8.178, 5.835], [8.939, 1.082, 11.142], [8.449, 5.923, 11.926], [7.41, 8.107, 5.402], [7.438, 3.297, 8.416], [5.166, 2.532, 9.889], [5.612, 6.641, 6.649], [4.415, 8.361, 9.804], [2.036, 8.429, 10.988], [5.364, 5.053, 6.61], [9.956, 3.461, 11.537], [2.91, 4.964, 12.488], [6.166, 9.104, 7.474], [8.04, 3.655, 6.939], [1.961, 4.234, 11.41], [0.168, 4.981, 9.528], [8.841, 8.027, 9.197], [9.86, 1.13, 7.923], [9.685, 10.257, 10.609], [5.754, 0.994, 11.895], [1.009, 2.55, 9.646], [2.357, 2.89, 5.416], [8.014, 6.363, 17.812], [7.216, 6.111, 10.909], [6.804, 4.389, 6.128], [0.674, 3.828, 10.547], [1.598, 4.3, 7.425], [3.563, 0.232, 10.78], [5.981, 8.136, 6.166], [9.939, 4.846, 13.872], [1.528, 5.65, 5.215], [5.012, 1.01, 10.462], [9.491, 1.085, 6.336], [6.042, 3.719, 9.192], [8.904, 10.156, 5.884], [3.611, 9.394, 7.662], [0.962, 7.053, 5.896], [2.136, 5.597, 13.757], [10.276, 7.629, 9.858], [7.714, 6.937, 9.597], [0.559, 0.046, 9.765], [6.505, 4.753, 10.368], [9.512, 2.11, 12.274], [3.494, 9.1, 10.971], [8.875, 8.168, 7.61], [4.966, 9.235, 8.553], [0.256, 5.11, 7.929], [4.229, 8.679, 12.373], [9.461, 6.263, 13.144], [3.306, 9.262, 6.062], [0.504, 8.015, 11.268], [5.562, 0.091, 9.258], [8.444, 2.309, 6.116], [2.789, 7.464, 23.513], [2.863, 0.965, 19.958], [2.785, 2.215, 23.516], [7.865, 9.434, 13.369], [6.287, 9.904, 23.572], [10.12, 3.3, 18.994], [4.534, 2.254, 21.562], [6.231, 8.899, 19.375], [9.787, 6.093, 22.042], [4.537, 3.507, 23.146], [1.038, 8.756, 23.143], [9.561, 5.065, 18.305], [8.036, 8.757, 23.143], [4.711, 1.38, 17.469], [0.988, 7.532, 19.348], [9.78, 0.977, 19.881], [8.036, 2.257, 21.561], [1.037, 3.506, 23.144], [1.2, 2.092, 19.418], [2.788, 9.904, 23.575], [9.751, 6.32, 19.891], [1.038, 4.978, 21.755], [1.033, 2.255, 21.56], [2.787, 4.656, 23.573], [9.786, 7.461, 23.514], [8.034, 7.506, 21.559], [2.838, 6.425, 19.912], [3.233, 2.425, 16.099], [6.285, 7.463, 23.513], [9.787, 4.652, 23.567], [9.85, 10.1, 15.754], [2.789, 0.843, 22.047], [9.66, 10.131, 18.038], [6.287, 2.214, 23.516], [6.287, 6.093, 22.042], [2.465, 2.722, 17.87], [1.06, 5.821, 18.188], [7.906, 7.815, 19.296], [4.353, 2.22, 19.438], [8.036, 10.23, 21.756], [6.287, 0.843, 22.046], [9.788, 9.901, 23.567], [6.288, 4.655, 23.57], [8.166, 2.264, 19.493], [4.535, 7.504, 21.556], [5.087, 2.714, 15.272], [8.259, 8.861, 17.42], [2.673, 3.642, 19.979], [6.872, 0.43, 15.202], [4.537, 4.977, 21.756], [4.536, 8.755, 23.144], [8.056, 1.139, 17.808], [7.727, 4.122, 19.029], [8.037, 3.507, 23.144], [8.181, 8.82, 15.27], [6.31, 5.234, 17.98], [4.537, 10.228, 21.757], [2.301, 0.554, 15.674], [2.918, 4.906, 18.443], [4.595, 7.839, 19.512], [9.788, 0.842, 22.044], [1.041, 10.229, 21.757], [2.787, 6.092, 22.043], [8.036, 4.979, 21.754], [6.255, 1.562, 19.876], [1.568, 2.807, 14.937], [4.827, 3.971, 18.498], [9.704, 8.819, 19.599], [5.544, 5.479, 16.087], [9.787, 2.21, 23.516], [1.036, 7.504, 21.559], [3.442, 8.455, 16.095], [0.998, 0.589, 17.954], [9.431, 2.354, 15.493], [2.284, 9.631, 17.18], [3.66, 6.18, 11.719], [5.393, 4.53, 14.368], [6.288, 8.213, 15.761], [0.202, 1.342, 13.04], [9.957, 4.828, 16.316], [2.829, 4.61, 16.286], [0.392, 1.117, 14.98], [6.504, 1.74, 16.601], [7.285, 4.586, 14.011], [1.114, 4.743, 15.165], [2.874, 8.831, 18.957], [0.663, 8.529, 17.574], [7.082, 0.665, 13.225], [6.249, 6.343, 19.837], [8.592, 3.881, 15.121], [8.973, 7.22, 14.364], [8.191, 2.319, 13.208], [4.836, 6.616, 14.004], [4.563, 6.649, 17.866], [7.322, 3.617, 16.553], [4.827, 7.304, 15.893]]}, "run_times": ["melt and quench of 2 cells with the learned potential PET-MAD, 64 runs (168 atoms): 2,033 to 5,583 s each on 4 vCPUs (AMD EPYC, Intel Xeon).", "r²SCAN relaxation, 127 runs (168 atoms): 109 to 1,089 s each on 16 vCPUs (AMD EPYC, Intel Xeon).", "HSE06 single point, 3 runs (168 atoms): 490 to 1,494 s each on 16 vCPUs (AMD EPYC, Intel Xeon)."]}